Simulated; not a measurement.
{"formula": "La2Au4InGa3", "space_group": "P-4m2", "property": "optical response and colour of a metal", "method": {"name": "r²SCAN", "program": "dft", "known_error": "In our tests on 21 metals, its reflectance near 633 nm missed the measured one by 4 percentage points in the median, but by 19 to 28 in copper, TiN and AuAl₂, and in an earlier test by 38 in VN."}, "notes": ["The spectrum is that of independent particles, without local fields or spin–orbit coupling. The free electrons' damping isn't calculated, but taken as 0.1 eV. The transitions between bands are smeared by 0.1 eV, and their lifetimes, which would smooth peaks and dips, are left out.", "A reflectance is a flat surface's at normal incidence, and the colour is that of its mirror reflection in daylight. They and ε are means over polarisations. The film is free-standing and has that mean ε, and the sunlight is AM1.5G. The sphere is far smaller than the wavelength, and a value for a range is a mean over photon energy.", "r²SCAN puts the filled d bands of Au too high, so any transitions from them begin too low, in a true metal by some tenths of an eV. r²SCAN misplaces the f levels of La, so the transitions from or to them are unreliable.", "The lowest plasmon is taken as the first energy at which ε₁ rises through zero with an ε₂ under 2, or under 5 if that zero is sharp. The strongest peak of energy loss can lie far higher. Over 8 eV ε₁ often grazes zero, so the plasmon can be many eV wide, and another zero could have counted. Its energy hasn't been tested against measurement."], "structure": {"cell": {"a": 4.475, "c": 10.811}, "sites": [["La", "2g", 0, 0.5, 0.2401], ["Au", "1a", 0, 0, 0], ["Au", "1b", 0.5, 0.5, 0], ["Au", "2g", 0, 0.5, 0.6427], ["In", "1c", 0.5, 0.5, 0.5], ["Ga", "1d", 0, 0, 0.5], ["Ga", "2g", 0, 0.5, 0.8749]], "relaxed_in": "r²SCAN", "starting_structure": "a calculated one from the Alexandria database"}, "values": {"unscreened_plasma_energy_of_free_electrons_eV": 5.02, "least_unscreened_plasma_energy_over_polarisations_eV": 4.58, "polarisation_of_plasmon_and_onset": "across c", "lowest_plasmon_eV": 11.31, "interband_onset_eV": null, "reflectance_percent": {"450 nm": 43, "550 nm": 57, "633 nm": 59, "650 nm": 59}, "permittivity_at_633_nm": {"ε1": -6.7, "ε2": 18}, "interband_ε2": {"0.5 eV": 59, "0.75 eV": 33, "1 eV": 24, "1.25 eV": 20, "1.5 eV": 20, "2 eV": 17, "3 eV": 10, "5 eV": 7.8}, "plasmonic_quality_−ε1/ε2_at_633_nm": 0.37, "colour_CIELAB": {"L*": 80, "a*": -1, "b*": 12, "C*": 12}, "sunlight_absorbed_by_an_opaque_piece_percent": 38, "daylight_through_a_10_nm_film_percent": 31, "width_of_hyperbolic_range_eV": 0.0, "absorption_of_a_small_sphere_in_water_um2_per_um3": {"400 to 700 nm": 22, "700 to 1350 nm": 6.0}, "mean_interband_ε2_from_800_to_2500_nm": 28}, "ground_state": {"method": "r²SCAN", "program": "dft", "energy_above_hull_meV_per_atom": 6, "magnetic_order": "none"}, "notes_on_the_results": {"notes": ["The free electrons' plasma energy is 5.02 eV (5.2 across c and 4.6 along c). The plasmon is given for light polarised across c, where the crystal conducts best. That polarisation's ε₁ first rises through zero at 3.37 eV, but with an ε₂ of 9.3 that is too damped to count as a plasmon. The lowest zero that is sharp, or has little loss, is the plasmon at 11.31 eV.", "For light polarised across c, the ε₂ of the transitions between bands is already over 1 at 0.3 eV, the lowest energy that is looked at, so no onset is given. A clear window, in which it stays under 1 just above the plasmon, is looked for only where the plasmon lies under 5 eV.", "At 633 nm, by axis, ε is −8.7 + 22i across c and −2.8 + 12i along c. Depending on the polarisation, it reflects 64% across c and 50% along c, a contrast of 13 points by the unrounded values.", "The absorption of a small sphere of it in water has no strong, clear peak between 0.5 and 5 eV, but rises to 70 μm² per μm³ by 5 eV. The sphere's plasmon needs ε₁ near −3.5 and a small ε₂.", "From 3.64 eV to 4.19 eV, ε₁ is negative for one polarisation and positive for another, and that is the widest of several such stretches. But to count as hyperbolic it has to be larger in size than ε₂ in both, and no such range is 0.05 eV wide. Within that stretch it comes nearest at 4.00 eV, where ε is −0.79 + 9.7i across c and 0.53 + 9.7i along c."]}, "run_times": {"this_property": ["r²SCAN single point with independent-particle optics (10 atoms, 294 k-points, 147-point k-mesh for the optics, 164 bands, k·p interpolation between the k-points): 1.9 min on 4 vCPUs (AMD EPYC)."]}}